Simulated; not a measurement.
{"material": "amorphous SiO₂/largely crystalline HfO₂ with an oxide layer of 75% B and 25% Tm", "family": "dipole layers between amorphous silica and largely crystalline hafnia", "design": {"dopant": "Tm", "codopant": "B", "share": 75}, "added_cations_1e14_per_cm2": {"B": 5.44, "Tm": 1.81}, "method": "Learned potentials made this structure. NEP89 quenched the two films, and PET-MAD relaxed them, and then, with every mass set to 25 u, melted the middle of the stack at 5000 K, held it at 3200 K for 4.5 ps, cooled it to 1400 K in 9 ps and then to 100 K, and relaxed it. r²SCAN in our DFT code at 500 eV (PAW, Γ point, dipole correction) then relaxed it for up to 12 steps, towards 0.12 eV/Å. Atoms tagged 0 stayed where the potentials put them, and those tagged 2 moved as one body. The undoped stacks' and crystalline oxides' values were calculated beforehand in our DFT code, with the same PAW files. A threshold shift is the vacuum step of a blank, which is the same stack with a layer of HfO₂, less this stack's. The learned potential is poor for open 4f shells, so it melted Lu in place of Tm, and only the DFT relaxation tells the two apart. There Tm is trivalent, with its 4f electrons held in the core, so their levels are left out of the gap.", "check_against_measurements": "This method missed its check: for six elements, differences between mean shifts were 0.32 V off, where 0.25 was allowed and predicting no change gives 0.44. That supports a large change's direction, and not its size. The other quantities are unchecked. No measured shift was compared for B. No measured shift was compared for Tm.", "limits": "There is no silicon channel, gate metal or fixed charge, and the layer was put at the interface by hand. The potentials have no explicit long-range electrostatics. PET-MAD's energies favour large dipoles more than r²SCAN's do, so it probably exaggerates differences between layers. The slab's free faces can set its gap. The melt's height is fixed by an assumed volume for each oxide, which the added thickness mostly repeats.", "note": "This is one small glass. Its step scatters from glass to glass by 0.6 to 1.2 V, depending on the layer, so only the mean of many is a prediction. A state's shares are as our DFT code divides it among the atoms, and another division would give other shares.", "caution": "Some of these results are doubtful; see the notes after them.", "zero_of_the_shifts": "The blank only adds HfO₂ to HfO₂, which should shift nothing, yet its vacuum step lies 0.26 ± 0.05 V from that of the stack with no layer, for an unknown cause. So the zero of these shifts is unsure by about that much, and those from the blank were mostly more negative than the measured ones. This layer's mean shift is negative from the blank and positive from the stack with no layer, so the calculation doesn't show which way it moves a threshold.", "threshold_shift_of_all_cells_V": {"mean": -0.228, "standard_error": 0.086, "cells": 127, "mean_from_the_stack_with_no_layer": 0.036}, "r2SCAN": {"vacuum_step_hafnia_less_silica_eV": 0.793, "slab_gap_eV": 3.178, "highest_filled_state_shares": {"Si": 0.0, "O": 0.94, "Hf": 0.06, "Tm": 0.0, "B": 0.0}, "lowest_empty_state_shares": {"Si": 0.29, "O": 0.7, "Hf": 0.0, "Tm": 0.01, "B": 0.0}, "threshold_shift_V": -1.954, "largest_force_left_eV_per_angstrom": 0.102, "dopants": {"B": {"effective_coordination_number": 2.97, "oxygen_bond_angstrom": 1.373, "share_of_its_oxygens_on_Si": 0.0, "share_of_its_oxygens_on_Hf": 0.71}, "Tm": {"effective_coordination_number": 4.57, "oxygen_bond_angstrom": 2.187, "share_of_its_oxygens_on_Si": 0.0, "share_of_its_oxygens_on_Hf": 0.5}}, "Si_O_Si_bridges": 48, "oxygens_on_one_Si": 0, "O_O_bonds": 0}, "structure_from_the_learned_potentials": {"cell_angstrom": [10.5, 10.5, 29.0], "elements": "Si Si O O Si O Si O Si Si O O O O O O Si O O Si O O Si O O O O O Si O O O O Si O O Si Si O O Si O Si Si O O Si Si O O O O O O Si O O O O O O O Si O O Si O Si Si O O Si O O O O O O Hf O Hf O O O Hf O O O O O O O Hf O O Hf O O O Hf O Hf Hf Hf Hf O Hf O Hf Hf O Hf O O O O O Hf O O Hf Hf O O Hf Hf O O O O O O O O O Hf Hf O O O Hf O Hf Hf Tm O B O B Tm O O O O B O O O B O B B O O", "tags": "01010000111000011101111001001111111001100001110001010110001110011110111022211112211121111122122211112122122121122121211221212111121112221121111211111111111111111111", "positions_angstrom": [[4.026, 0.804, 6.045], [7.904, 3.688, 11.745], [7.85, 9.579, 5.199], [7.669, 6.747, 9.818], [6.425, 9.243, 5.957], [7.815, 1.216, 8.413], [9.622, 6.257, 5.874], [5.628, 2.714, 8.692], [4.708, 7.82, 10.681], [2.681, 2.626, 10.43], [0.914, 5.632, 11.62], [0.784, 2.546, 5.354], [5.471, 4.987, 5.406], [0.204, 5.222, 5.174], [9.85, 6.064, 7.493], [5.249, 7.609, 9.162], [6.906, 2.074, 9.429], [1.791, 10.039, 9.555], [6.724, 6.075, 7.466], [6.346, 6.434, 8.946], [10.336, 4.398, 9.608], [3.563, 3.918, 10.078], [0.276, 4.161, 11.153], [9.876, 7.841, 5.527], [8.093, 5.905, 5.365], [4.412, 9.388, 10.841], [2.8, 4.302, 5.294], [1.184, 4.244, 7.367], [7.404, 6.77, 11.424], [6.336, 1.046, 10.531], [1.514, 6.289, 9.121], [2.144, 2.055, 9.034], [7.114, 2.487, 12.568], [4.728, 4.033, 8.967], [5.682, 5.133, 9.622], [3.598, 0.368, 7.579], [8.024, 10.09, 8.323], [1.806, 6.687, 10.666], [5.924, 7.394, 11.701], [4.524, 2.376, 5.889], [1.084, 0.961, 5.658], [5.212, 10.276, 5.573], [9.383, 9.387, 5.769], [8.721, 9.495, 11.353], [9.51, 3.734, 12.052], [3.645, 1.533, 11.08], [1.238, 4.073, 5.755], [2.177, 0.593, 8.367], [4.113, 4.438, 7.546], [1.848, 1.152, 17.21], [6.049, 7.687, 5.558], [3.379, 6.905, 10.894], [2.629, 0.649, 5.177], [8.226, 9.505, 9.816], [6.606, 0.987, 12.125], [6.734, 9.429, 7.559], [9.28, 9.691, 7.374], [1.032, 0.646, 7.245], [7.753, 3.226, 10.186], [1.21, 0.424, 14.603], [1.013, 8.041, 11.077], [10.432, 10.447, 5.076], [4.257, 4.004, 5.989], [7.784, 10.382, 12.327], [7.426, 5.232, 11.92], [1.253, 9.65, 11.046], [10.23, 10.127, 11.378], [0.467, 5.274, 8.387], [3.914, 0.11, 11.775], [8.587, 7.89, 11.894], [2.375, 10.12, 12.146], [6.55, 6.152, 5.872], [5.476, 9.848, 23.112], [7.942, 8.429, 21.77], [2.926, 9.972, 23.225], [2.187, 7.418, 13.49], [5.192, 0.452, 12.767], [0.018, 1.332, 21.131], [0.492, 4.88, 16.513], [10.449, 10.0, 23.268], [9.778, 1.425, 22.915], [2.084, 10.039, 19.628], [0.274, 8.263, 21.266], [7.07, 6.749, 16.888], [9.544, 4.763, 22.782], [3.832, 7.684, 15.995], [7.66, 3.597, 19.235], [2.035, 5.284, 17.649], [7.46, 6.535, 19.561], [2.574, 6.86, 19.362], [3.037, 6.63, 23.153], [7.966, 4.577, 21.598], [5.796, 3.269, 15.625], [0.541, 3.088, 23.062], [8.41, 6.455, 23.243], [6.697, 10.034, 21.542], [7.105, 9.855, 19.58], [4.48, 4.97, 15.428], [5.423, 5.012, 21.064], [2.468, 1.79, 15.494], [5.505, 1.373, 21.306], [3.682, 8.646, 19.385], [4.181, 8.312, 22.664], [1.87, 3.084, 21.536], [5.074, 0.236, 16.589], [2.693, 8.339, 21.249], [1.582, 10.035, 21.619], [9.826, 6.665, 17.439], [4.232, 1.125, 22.916], [9.716, 2.724, 19.406], [4.23, 5.424, 18.414], [9.603, 8.104, 22.82], [0.35, 6.515, 23.124], [5.126, 8.518, 20.887], [2.771, 4.877, 21.309], [0.234, 4.793, 21.156], [5.758, 1.816, 23.924], [5.541, 4.011, 19.266], [6.765, 1.518, 16.09], [8.628, 3.035, 23.624], [6.907, 6.404, 21.726], [8.174, 5.261, 17.93], [8.016, 0.945, 22.194], [1.339, 2.719, 19.542], [4.3, 5.012, 22.818], [5.075, 6.448, 16.78], [9.367, 0.4, 15.103], [9.262, 1.38, 18.147], [9.979, 4.241, 18.227], [3.457, 3.089, 22.987], [4.195, 2.706, 19.364], [0.79, 8.432, 16.722], [6.724, 9.581, 16.786], [5.529, 6.841, 23.1], [2.711, 1.221, 21.395], [1.664, 6.539, 21.555], [8.386, 0.305, 16.756], [7.108, 4.339, 14.567], [5.989, 4.368, 23.604], [1.298, 3.363, 15.587], [2.75, 1.355, 18.89], [2.918, 5.124, 13.646], [7.202, 8.291, 18.406], [6.818, 2.882, 22.684], [2.213, 8.824, 15.223], [4.29, 2.131, 16.647], [10.48, 10.327, 14.571], [4.031, 3.052, 14.25], [8.254, 5.041, 14.85], [10.335, 7.148, 13.354], [6.245, 4.357, 17.299], [5.184, 7.863, 18.314], [8.903, 4.629, 16.025], [10.446, 9.05, 14.074], [2.155, 6.191, 14.047], [1.429, 3.051, 11.35], [3.7, 10.444, 15.239], [9.076, 8.923, 17.545], [2.88, 5.82, 18.509], [1.036, 6.018, 14.862], [10.126, 8.003, 17.228], [3.751, 4.386, 14.411], [8.788, 6.024, 14.1], [4.221, 10.364, 18.346]]}, "structure_after_r2SCAN": {"cell_angstrom": [10.5, 10.5, 29.0], "elements": "Si Si O O Si O Si O Si Si O O O O O O Si O O Si O O Si O O O O O Si O O O O Si O O Si Si O O Si O Si Si O O Si Si O O O O O O Si O O O O O O O Si O O Si O Si Si O O Si O O O O O O Hf O Hf O O O Hf O O O O O O O Hf O O Hf O O O Hf O Hf Hf Hf Hf O Hf O Hf Hf O Hf O O O O O Hf O O Hf Hf O O Hf Hf O O O O O O O O O Hf Hf O O O Hf O Hf Hf Tm O B O B Tm O O O O B O O O B O B B O O", "tags": "01010000111000011101111001001111111001100001110001010110001110011110111022211112211121111122122211112122122121122121211221212111121112221121111211111111111111111111", "positions_angstrom": [[4.026, 0.804, 6.045], [7.94, 3.694, 11.779], [7.85, 9.579, 5.199], [7.722, 6.694, 9.845], [6.425, 9.243, 5.957], [7.815, 1.216, 8.413], [9.622, 6.257, 5.874], [5.628, 2.714, 8.692], [4.764, 7.814, 10.701], [2.702, 2.615, 10.425], [1.036, 5.596, 11.634], [0.784, 2.546, 5.354], [5.471, 4.987, 5.406], [0.204, 5.222, 5.174], [9.85, 6.064, 7.493], [5.329, 7.629, 9.185], [6.916, 2.088, 9.443], [1.799, 10.033, 9.552], [6.724, 6.075, 7.466], [6.393, 6.425, 8.969], [10.375, 4.402, 9.626], [3.557, 3.923, 10.068], [0.324, 4.158, 11.174], [9.876, 7.841, 5.527], [8.093, 5.905, 5.365], [4.424, 9.373, 10.871], [2.8, 4.302, 5.294], [1.184, 4.244, 7.367], [7.474, 6.768, 11.462], [6.36, 1.058, 10.548], [1.509, 6.309, 9.117], [2.158, 2.055, 9.024], [7.155, 2.489, 12.592], [4.734, 4.037, 8.97], [5.686, 5.137, 9.621], [3.598, 0.368, 7.579], [8.024, 10.09, 8.323], [1.867, 6.67, 10.665], [5.987, 7.401, 11.71], [4.524, 2.376, 5.889], [1.084, 0.961, 5.658], [5.212, 10.276, 5.573], [9.383, 9.387, 5.769], [8.741, 9.482, 11.357], [9.551, 3.721, 12.044], [3.692, 1.533, 11.05], [1.238, 4.073, 5.755], [2.177, 0.593, 8.367], [4.113, 4.438, 7.546], [2.215, 1.282, 17.514], [6.049, 7.687, 5.558], [3.446, 6.87, 10.857], [2.629, 0.649, 5.177], [8.231, 9.501, 9.816], [6.632, 0.997, 12.143], [6.734, 9.429, 7.559], [9.28, 9.691, 7.374], [1.032, 0.646, 7.245], [7.752, 3.247, 10.206], [1.579, 0.461, 14.858], [1.12, 8.03, 11.149], [10.432, 10.447, 5.076], [4.257, 4.004, 5.989], [7.808, 10.384, 12.323], [7.477, 5.24, 11.987], [1.291, 9.649, 11.065], [10.256, 10.091, 11.367], [0.467, 5.274, 8.387], [3.941, 0.121, 11.78], [8.646, 7.894, 11.916], [2.393, 10.179, 12.148], [6.55, 6.152, 5.872], [5.808, 9.957, 23.434], [8.274, 8.538, 22.092], [3.258, 10.081, 23.547], [2.467, 7.476, 13.625], [5.211, 0.465, 12.771], [0.336, 1.481, 21.442], [0.85, 4.989, 16.746], [10.781, 10.109, 23.59], [10.11, 1.534, 23.237], [2.436, 10.153, 19.948], [0.603, 8.367, 21.59], [7.409, 6.869, 17.156], [9.876, 4.872, 23.104], [4.17, 7.764, 16.242], [8.049, 3.722, 19.529], [2.384, 5.455, 17.877], [7.801, 6.626, 19.828], [2.943, 6.97, 19.642], [3.369, 6.738, 23.475], [8.298, 4.686, 21.92], [6.155, 3.356, 15.933], [0.873, 3.197, 23.384], [8.742, 6.564, 23.565], [7.029, 10.142, 21.864], [7.421, 9.958, 19.89], [4.884, 5.095, 15.66], [5.762, 5.104, 21.376], [2.82, 1.86, 15.784], [5.837, 1.482, 21.628], [4.037, 8.756, 19.715], [4.513, 8.421, 22.986], [2.202, 3.193, 21.858], [5.431, 0.335, 16.909], [3.025, 8.448, 21.571], [1.914, 10.144, 21.941], [10.17, 6.777, 17.743], [4.564, 1.234, 23.238], [10.056, 2.851, 19.695], [4.572, 5.508, 18.692], [9.935, 8.213, 23.142], [0.682, 6.624, 23.446], [5.472, 8.61, 21.208], [3.103, 4.986, 21.631], [0.56, 4.898, 21.47], [6.09, 1.925, 24.246], [5.914, 4.134, 19.567], [7.132, 1.617, 16.407], [8.96, 3.144, 23.946], [7.239, 6.513, 22.048], [8.54, 5.383, 18.185], [8.348, 1.054, 22.516], [1.702, 2.832, 19.848], [4.632, 5.122, 23.14], [5.424, 6.557, 17.064], [9.737, 0.474, 15.39], [9.6, 1.481, 18.46], [10.334, 4.308, 18.424], [3.789, 3.198, 23.309], [4.597, 2.803, 19.633], [1.085, 8.528, 16.902], [7.084, 9.685, 17.092], [5.861, 6.95, 23.422], [3.043, 1.33, 21.717], [1.996, 6.648, 21.877], [8.753, 0.41, 17.05], [7.504, 4.279, 14.766], [6.321, 4.477, 23.926], [1.678, 3.466, 15.849], [3.105, 1.469, 19.215], [3.257, 5.208, 13.916], [7.538, 8.406, 18.715], [7.15, 2.991, 23.006], [2.556, 8.879, 15.439], [4.648, 2.225, 16.914], [10.82, 10.399, 14.795], [4.381, 3.151, 14.54], [8.606, 5.067, 15.004], [10.61, 7.236, 13.516], [6.617, 4.457, 17.575], [5.514, 7.966, 18.604], [9.261, 4.817, 16.218], [10.727, 9.169, 14.189], [2.447, 6.262, 14.23], [1.446, 3.01, 11.347], [4.062, 10.514, 15.553], [9.425, 9.034, 17.848], [3.232, 5.938, 18.777], [1.315, 6.118, 15.036], [10.448, 8.111, 17.488], [4.117, 4.49, 14.683], [9.078, 6.016, 14.16], [4.571, 10.469, 18.658]]}, "notes_on_the_results": {"known_limit": "Where our DFT code holds a lanthanide's 4f shell in the core, it uses pslibrary's PAW files with an added f projector. That projector was set by agreement with VASP, so a repeat in VASP isn't wholly independent. "}, "run_times": ["melt and quench of 2 cells with the learned potential PET-MAD, 64 runs (164 atoms): 2,099 to 4,952 s each on 4 vCPUs (AMD EPYC, Intel Xeon).", "r²SCAN relaxation in our DFT code, 128 runs (164 atoms): 104 to 811 s each on 16 vCPUs (AMD EPYC, Intel Xeon).", "HSE06 single point in our DFT code, 4 runs (164 atoms): 453 to 1,046 s each on 16 vCPUs (AMD EPYC, Intel Xeon)."]}